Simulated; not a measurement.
{"formula": "PuAl4", "space_group": "Imma", "property": "altermagnetism and spin splitting", "method": {"name": "r²SCAN", "program": "dft", "known_error": "Its classing of a given order agreed with a second analysis for all 137 antiferromagnets in our tests, so it is as sure as the calculated order and structure."}, "notes": ["These values belong to the calculated collinear order, which may well not be the real one, and another order would have others.", "The values leave out spin–orbit coupling.", "The remaining notes are on the crystal's structure and ground state.", "A partly filled 5f shell has several states in r²SCAN, and a calculation can end in one that is up to 0.1 eV per atom above the lowest, with another gap and another ranking of the magnetic orders. In our tests, r²SCAN's volumes for metals with moments on plutonium ran from 6% too small to 10% too large.", "The moments on plutonium are the spins alone, without the orbital moment, which opposes the spin and is usually as large or larger. The real moments on plutonium, and their order, may be quite different, and in many such metals they vanish. With five 5f electrons plutonium's real moment is about 1 μB at most, and with six it is zero, so a larger spin here doesn't mean a larger real moment.", "DFT can miss strong correlation in the 5f bands of plutonium, so the real states at the Fermi level may be quite different.", "r²SCAN can give a metal moments that are too large, or that the real one lacks, and can choose the wrong order."], "caution": "The crystal's structure or ground state is in some doubt; see the notes after the results.", "values": {"is_altermagnet": false, "largest_spin_moment_within_a_sphere_μB": 4.97}, "structure": {"cell": {"a": 4.385, "b": 6.245, "c": 13.735}, "sites": [["Pu", "4e", 0, 0.25, 0.3882], ["Al", "4a", 0, 0, 0], ["Al", "4e", 0, 0.25, 0.6136], ["Al", "8h", 0, 0.0293, 0.8019]], "relaxed_in": "r²SCAN", "starting_structure": "a calculated one from the Materials Project"}, "ground_state": {"method": "r²SCAN", "program": "dft", "energy_above_hull_meV_per_atom": 2, "magnetic_order": "antiferromagnetic"}, "notes_on_the_results": {"notes": ["In the calculated order, spins are opposed in 2/3 of the Pu–Pu pairs at 4.38 Å and in half at 6.20 Å. The real crystal's pattern can be another.", "It isn't an altermagnet, since a translation takes one spin's atoms to the other's, which makes the two spins' bands the same at every k-point. None of the orders that were searched is one.", "The remaining notes are on the crystal's structure and ground state.", "Learned potentials relaxed some other structures of this formula and put them higher, and DFT didn't calculate them, so one may still be lower.", "In its magnetic order, a distortion strains the crystal by up to 0.3% and shifts atoms by up to 0.02 Å, which is averaged out in the structure that is given."]}}